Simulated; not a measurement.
{"formula": "Na4HfO4", "space_group": "P-1", "property": "Bader charges", "method": {"name": "r²SCAN, with Bader's analysis of the density", "program": "our DFT code", "known_error": "In our tests on over 100 crystals, our DFT code's and VASP's mean charges of an element differed by 0.01 e in the median, and by about 0.3 e at most, in perchlorates, where our DFT code's match a calculation with all the electrons."}, "notes": ["A Bader charge is not an oxidation state: in a salt it's usually smaller, and in an alloy it also counts how the atoms share the space.", "Our own script averages the atoms' charges, and gives any maximum of the density on a bond between two like atoms of a non-metal or metalloid to those atoms.", "The values leave out spin–orbit coupling.", "The remaining notes are on the crystal's structure and ground state.", "The gap in r²SCAN is typically 20 to 30% too narrow, by our tests."], "structure": {"cell": {"a": 5.892, "b": 5.909, "c": 8.804, "alpha": 82.49, "beta": 71.39, "gamma": 68.22}, "sites": [["Na", "2i", 0.0198, 0.2645, 0.439], ["Na", "2i", 0.1112, 0.7176, 0.1947], ["Na", "2i", 0.2589, 0.2385, 0.008], ["Na", "2i", 0.4349, 0.2459, 0.5974], ["Hf", "2i", 0.3397, 0.7202, 0.7649], ["O", "2i", 0.1287, 0.5178, 0.8052], ["O", "2i", 0.2042, 0.984, 0.622], ["O", "2i", 0.3235, 0.4744, 0.3703], ["O", "2i", 0.3478, 0.8375, 0.9592]], "relaxed_in": "r²SCAN", "starting_structure": "a calculated one from the Open Quantum Materials Database"}, "values": {"mean_charges_e": {"Na": 0.86, "Hf": 2.42, "O": -1.47}, "mean_basin_volumes_Å3": {"Na": 9.1, "Hf": 13.3, "O": 21.1}}, "ground_state": {"method": "r²SCAN", "program": "our DFT code", "energy_above_hull_meV_per_atom": 45, "magnetic_order": "none"}, "run_times": {"this_property": ["Our DFT code, r²SCAN single point with Bader charges (18 atoms, 168 k-points): 22 s on 16 vCPUs (Intel Xeon)."]}}